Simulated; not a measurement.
{"material": "amorphous SiO₂/largely crystalline HfO₂ with an oxide layer of 50% Ga and 50% In, at 10.9×10¹⁴ cations/cm²", "family": "thinner and thicker dipole layers between amorphous silica and largely crystalline hafnia", "design": {"dopant": "In", "codopant": "Ga", "share": 50, "cations": 12}, "added_cations_1e14_per_cm2": {"Ga": 5.44, "In": 5.44}, "method": "Learned potentials made this structure. NEP89 quenched the two films, and PET-MAD relaxed them, and then, with every mass set to 25 u, melted the middle of the stack at 5000 K, held it at 3200 K for 4.5 ps, cooled it to 1400 K in 9 ps and then to 100 K, and relaxed it. r²SCAN at 500 eV (PAW, Γ point, dipole correction) then relaxed it for up to 12 steps, towards 0.12 eV/Å. Atoms tagged 0 stayed where the potentials put them, and those tagged 2 moved as one body. The undoped stacks' and crystalline oxides' values were calculated beforehand in the DFT code, with the same PAW files. A threshold shift is the vacuum step of a blank, which is the same stack with a layer of HfO₂, less this stack's. The blank's layer has as many cations as this one. What HSE06 adds to the blank is taken from a blank with eight. No cell was tested for whether bonds still join the silica to the hafnia.", "check_against_measurements": "At this dose the method failed its check. With La, Al and Y, mean shifts from the blank were 0.37 V off, where predicting no shift gives 0.29, though the three came out in the measured order. From the stack with no layer, which wasn't the check's zero, they were 0.20 V off. The measured values were interpolated or scaled from other doses, and the other elements and quantities are unchecked at this one. No measured shift was compared for Ga. No measured shift was compared for In.", "limits": "There is no silicon channel, gate metal or fixed charge, and the layer was put at the interface by hand. The potentials have no explicit long-range electrostatics. PET-MAD's energies favour large dipoles more than r²SCAN's do, so it probably exaggerates differences between layers. The slab's free faces can set its gap. The melt's height is fixed by an assumed volume for each oxide, which the added thickness mostly repeats.", "note": "This is one small glass. Its step scatters from glass to glass by 0.6 to 1.2 V, depending on the layer, so only the mean of many is a prediction. A state's shares are as the DFT code divides it among the atoms, and another division would give other shares.", "zero_of_the_shifts": "The blank only adds HfO₂ to HfO₂, which should shift nothing, yet its vacuum step lies 0.41 ± 0.05 V from that of the stack with no layer, for an unknown cause. So the zero of these shifts is unsure by about that much, and those from the blank were mostly more negative than the measured ones. This layer's mean shift is negative from the blank and positive from the stack with no layer, so the calculation doesn't show which way it moves a threshold.", "threshold_shift_of_all_cells_V": {"mean": -0.045, "standard_error": 0.074, "cells": 126, "mean_from_the_stack_with_no_layer": 0.359}, "r2SCAN": {"vacuum_step_hafnia_less_silica_eV": -2.497, "slab_gap_eV": 2.454, "highest_filled_state_shares": {"O": 0.96, "Si": 0.04, "Hf": 0.0, "In": 0.0, "Ga": 0.0}, "lowest_empty_state_shares": {"O": 0.54, "Si": 0.02, "Hf": 0.03, "In": 0.34, "Ga": 0.08}, "threshold_shift_V": 0.811, "largest_force_left_eV_per_angstrom": 0.119, "dopants": {"Ga": {"effective_coordination_number": 4.2, "oxygen_bond_angstrom": 1.876, "share_of_its_oxygens_on_Si": 0.41, "share_of_its_oxygens_on_Hf": 0.36}, "In": {"effective_coordination_number": 5.21, "oxygen_bond_angstrom": 2.157, "share_of_its_oxygens_on_Si": 0.24, "share_of_its_oxygens_on_Hf": 0.56}}, "Si_O_Si_bridges": 42, "oxygens_on_one_Si": 12, "O_O_bonds": 0}, "structure_from_the_learned_potentials": {"cell_angstrom": [10.5, 10.5, 30.0], "elements": "O O O O O Si O Si O O O O Si O Si O Si O Si O O O O Si O Si Si Si O Si O O O Si O Si Si O Si Si O O Si O O Si O Si O O O O O O O Si Si O O O O Si O O O O O O Si O O Si O Hf O O O O Hf Hf O O Hf O O Hf O O Hf O Hf O O O O O Hf O Hf O O O O O O O Hf O O O Hf Hf Hf O O Hf O Hf Hf O O O Hf Hf Hf O O O O O O Hf Hf Hf O O Hf O O O O O O Hf O In In O O O O In O O O Ga In In O O O O Ga Ga O O O In O Ga O O Ga Ga", "tags": "000101110101011001100000000101101110000000101101110011000101111110111101122221211211221121212222121122221221211221121212221111222112111211111212111111111111111111111111111111", "positions_angstrom": [[1.98, 3.914, 7.922], [7.871, 2.614, 8.04], [5.545, 5.747, 6.544], [3.522, 8.586, 9.58], [4.013, 0.08, 5.964], [8.895, 2.198, 16.261], [4.308, 4.659, 13.223], [1.937, 4.506, 11.15], [9.98, 6.447, 5.162], [7.172, 0.03, 19.164], [4.756, 4.007, 8.312], [5.171, 3.17, 11.102], [0.583, 4.335, 8.652], [6.012, 8.428, 10.585], [4.896, 8.14, 14.389], [0.914, 9.46, 8.902], [7.845, 2.907, 6.425], [10.097, 1.866, 15.226], [2.457, 9.94, 9.373], [8.814, 4.104, 5.904], [8.344, 1.584, 5.59], [6.611, 7.559, 8.221], [1.002, 4.284, 5.508], [5.262, 9.753, 6.58], [1.362, 9.98, 6.388], [8.335, 0.04, 6.112], [10.143, 5.045, 6.003], [8.67, 0.242, 11.244], [5.351, 8.254, 5.957], [3.273, 5.902, 13.362], [7.406, 0.361, 12.273], [2.798, 0.661, 8.216], [6.866, 4.648, 12.383], [7.537, 8.13, 11.129], [5.209, 3.78, 16.695], [9.176, 7.733, 5.801], [5.084, 4.227, 6.742], [10.095, 8.07, 7.098], [2.203, 3.553, 6.334], [0.196, 9.522, 7.453], [6.27, 3.27, 6.174], [4.989, 9.603, 8.167], [5.529, 3.708, 12.649], [9.394, 0.018, 7.367], [8.61, 1.446, 10.21], [4.771, 4.244, 9.911], [2.123, 1.965, 6.029], [7.131, 9.756, 13.452], [8.54, 9.273, 10.531], [5.898, 5.412, 10.081], [6.756, 10.362, 6.451], [8.835, 9.25, 5.183], [2.073, 5.65, 12.296], [1.552, 0.779, 13.74], [10.26, 2.956, 8.825], [2.582, 0.539, 6.616], [6.294, 7.138, 6.674], [2.334, 0.153, 10.803], [7.734, 7.048, 5.993], [0.234, 5.183, 19.14], [8.257, 4.088, 10.191], [7.293, 5.18, 10.903], [8.032, 6.618, 10.877], [4.119, 7.309, 13.216], [10.084, 0.378, 12.082], [10.331, 5.324, 7.605], [3.289, 4.685, 10.282], [0.781, 4.986, 10.105], [8.744, 2.789, 9.361], [1.634, 3.022, 11.714], [3.7, 4.014, 5.926], [5.218, 8.408, 9.189], [8.983, 4.921, 20.95], [1.902, 7.386, 23.31], [5.399, 0.703, 24.838], [0.151, 1.017, 23.011], [5.398, 3.51, 24.775], [1.96, 4.977, 20.881], [8.902, 2.136, 23.305], [5.457, 1.205, 19.359], [1.99, 0.552, 17.191], [1.899, 0.704, 24.833], [3.6, 3.779, 20.69], [0.292, 2.357, 19.226], [5.403, 8.764, 24.784], [5.402, 7.387, 23.314], [1.863, 7.662, 21.123], [8.158, 10.129, 14.654], [3.652, 10.052, 24.409], [1.918, 10.183, 20.744], [0.153, 10.054, 24.407], [5.426, 10.242, 20.897], [3.651, 1.018, 23.017], [8.902, 5.951, 24.835], [5.397, 5.95, 24.837], [7.155, 8.795, 22.832], [1.879, 1.031, 19.185], [0.151, 6.27, 23.015], [7.174, 4.349, 17.409], [3.805, 10.468, 19.015], [1.9, 5.95, 24.831], [3.651, 6.27, 23.015], [1.898, 3.511, 24.77], [7.151, 6.271, 23.022], [5.98, 6.098, 17.465], [3.645, 3.54, 22.82], [0.149, 4.8, 24.4], [8.271, 8.668, 17.013], [0.151, 8.791, 22.829], [8.942, 7.651, 21.2], [0.217, 3.745, 20.702], [3.647, 4.8, 24.401], [5.4, 2.136, 23.308], [5.378, 7.706, 21.167], [0.052, 7.704, 19.199], [7.152, 10.053, 24.413], [6.982, 2.769, 18.934], [1.9, 2.135, 23.302], [7.18, 9.101, 20.755], [1.904, 8.762, 24.779], [8.9, 3.512, 24.774], [0.146, 3.541, 22.817], [1.913, 6.49, 19.441], [5.399, 6.468, 19.438], [0.128, 9.071, 20.746], [8.829, 2.444, 21.102], [7.149, 3.544, 22.822], [7.151, 1.021, 23.024], [8.903, 8.763, 24.787], [7.17, 7.659, 19.351], [3.618, 2.544, 18.952], [7.149, 4.801, 24.406], [7.168, 3.767, 20.757], [3.72, 9.099, 20.69], [1.396, 6.837, 17.215], [8.906, 0.704, 24.835], [8.888, 6.378, 19.536], [1.994, 2.405, 21.123], [5.29, 4.959, 20.822], [3.624, 8.588, 15.433], [5.759, 2.553, 13.709], [3.66, 8.794, 22.828], [8.731, 5.908, 17.371], [8.902, 7.39, 23.315], [7.202, 5.175, 19.312], [0.219, 4.989, 17.04], [4.016, 10.283, 16.739], [7.432, 2.809, 15.844], [6.078, 7.245, 15.002], [7.532, 8.335, 12.742], [8.948, 10.166, 20.95], [1.828, 1.882, 15.503], [5.781, 1.076, 17.162], [1.91, 3.698, 16.661], [0.144, 10.23, 18.917], [2.048, 7.578, 15.597], [10.312, 8.827, 17.341], [9.008, 1.172, 19.378], [8.718, 0.881, 17.216], [2.475, 6.026, 14.778], [3.858, 1.509, 15.505], [5.403, 2.413, 21.071], [7.176, 10.226, 17.229], [6.768, 7.56, 16.662], [0.607, 8.813, 15.428], [3.536, 5.157, 18.854], [3.657, 7.666, 19.228], [10.185, 10.405, 14.198], [9.288, 3.473, 17.196], [1.426, 1.22, 11.932], [5.576, 9.587, 13.95], [5.721, 9.037, 17.145], [3.569, 3.859, 17.489], [5.53, 2.318, 15.516]]}, "structure_after_r2SCAN": {"cell_angstrom": [10.5, 10.5, 30.0], "elements": "O O O O O Si O Si O O O O Si O Si O Si O Si O O O O Si O Si Si Si O Si O O O Si O Si Si O Si Si O O Si O O Si O Si O O O O O O O Si Si O O O O Si O O O O O O Si O O Si O Hf O O O O Hf Hf O O Hf O O Hf O O Hf O Hf O O O O O Hf O Hf O O O O O O O Hf O O O Hf Hf Hf O O Hf O Hf Hf O O O Hf Hf Hf O O O O O O Hf Hf Hf O O Hf O O O O O O Hf O In In O O O O In O O O Ga In In O O O O Ga Ga O O O In O Ga O O Ga Ga", "tags": "000101110101011001100000000101101110000000101101110011000101111110111101122221211211221121212222121122221221211221121212221111222112111211111212111111111111111111111111111111", "positions_angstrom": [[1.98, 3.914, 7.922], [7.871, 2.614, 8.04], [5.545, 5.747, 6.544], [3.54, 8.539, 9.552], [4.013, 0.08, 5.964], [9.127, 2.219, 16.149], [4.389, 4.689, 13.181], [1.977, 4.504, 11.132], [9.98, 6.447, 5.162], [7.433, 0.011, 19.021], [4.756, 4.007, 8.312], [5.252, 3.224, 11.068], [0.583, 4.335, 8.652], [6.058, 8.484, 10.561], [4.969, 8.174, 14.244], [0.914, 9.46, 8.902], [7.845, 2.907, 6.425], [10.306, 1.882, 15.105], [2.481, 9.907, 9.344], [8.814, 4.104, 5.904], [8.344, 1.584, 5.59], [6.611, 7.559, 8.221], [1.002, 4.284, 5.508], [5.262, 9.753, 6.58], [1.362, 9.98, 6.388], [8.335, 0.04, 6.112], [10.143, 5.045, 6.003], [8.741, 0.301, 11.21], [5.351, 8.254, 5.957], [3.342, 5.917, 13.297], [7.492, 0.423, 12.254], [2.798, 0.661, 8.216], [6.931, 4.758, 12.325], [7.597, 8.202, 11.057], [5.493, 3.81, 16.638], [9.176, 7.733, 5.801], [5.084, 4.227, 6.742], [10.095, 8.07, 7.098], [2.203, 3.553, 6.334], [0.196, 9.522, 7.453], [6.27, 3.27, 6.174], [4.989, 9.603, 8.167], [5.632, 3.777, 12.592], [9.394, 0.018, 7.367], [8.627, 1.537, 10.242], [4.806, 4.289, 9.89], [2.123, 1.965, 6.029], [7.221, 9.801, 13.396], [8.583, 9.357, 10.46], [5.917, 5.478, 10.042], [6.756, 10.362, 6.451], [8.835, 9.25, 5.183], [2.092, 5.627, 12.306], [1.701, 0.742, 13.665], [10.26, 2.956, 8.825], [2.582, 0.539, 6.616], [6.294, 7.138, 6.674], [2.407, 0.114, 10.781], [7.734, 7.048, 5.993], [0.528, 5.173, 19.023], [8.281, 4.17, 10.125], [7.333, 5.269, 10.832], [8.087, 6.695, 10.8], [4.154, 7.343, 13.098], [10.166, 0.404, 12.035], [10.331, 5.324, 7.605], [3.338, 4.735, 10.299], [0.807, 4.978, 10.107], [8.744, 2.838, 9.342], [1.703, 3.013, 11.692], [3.7, 4.014, 5.926], [5.239, 8.401, 9.173], [9.259, 4.916, 20.817], [2.185, 7.404, 23.186], [5.683, 0.721, 24.714], [0.435, 1.035, 22.888], [5.682, 3.528, 24.652], [2.248, 4.991, 20.77], [9.186, 2.154, 23.181], [5.727, 1.202, 19.229], [2.237, 0.558, 17.076], [2.183, 0.722, 24.709], [3.877, 3.785, 20.565], [0.559, 2.359, 19.117], [5.687, 8.781, 24.66], [5.686, 7.405, 23.191], [2.131, 7.67, 21.0], [8.231, 10.17, 14.619], [3.936, 10.07, 24.286], [2.18, 10.189, 20.62], [0.437, 10.072, 24.284], [5.7, 10.249, 20.773], [3.935, 1.036, 22.894], [9.186, 5.969, 24.711], [5.68, 5.968, 24.714], [7.439, 8.813, 22.709], [2.13, 1.026, 19.058], [0.435, 6.288, 22.892], [7.467, 4.373, 17.294], [4.064, 10.473, 18.903], [2.184, 5.968, 24.707], [3.935, 6.288, 22.891], [2.181, 3.528, 24.647], [7.434, 6.289, 22.899], [6.279, 6.135, 17.343], [3.928, 3.558, 22.697], [0.432, 4.817, 24.276], [8.454, 8.649, 16.86], [0.435, 8.808, 22.706], [9.217, 7.653, 21.088], [0.505, 3.758, 20.575], [3.931, 4.818, 24.278], [5.684, 2.154, 23.185], [5.652, 7.714, 21.042], [0.294, 7.708, 19.095], [7.436, 10.071, 24.29], [7.284, 2.754, 18.824], [2.184, 2.153, 23.178], [7.451, 9.106, 20.629], [2.188, 8.779, 24.655], [9.184, 3.53, 24.65], [0.43, 3.559, 22.693], [2.194, 6.497, 19.315], [5.674, 6.475, 19.312], [0.395, 9.079, 20.63], [9.107, 2.442, 20.991], [7.433, 3.562, 22.699], [7.435, 1.039, 22.9], [9.187, 8.78, 24.663], [7.447, 7.658, 19.243], [3.894, 2.543, 18.829], [7.433, 4.819, 24.283], [7.439, 3.762, 20.633], [3.989, 9.111, 20.564], [1.634, 6.88, 17.144], [9.19, 0.722, 24.711], [9.149, 6.377, 19.418], [2.28, 2.416, 21.0], [5.56, 4.966, 20.697], [3.755, 8.64, 15.328], [5.94, 2.632, 13.642], [3.944, 8.812, 22.704], [9.036, 5.915, 17.283], [9.186, 7.408, 23.191], [7.459, 5.172, 19.197], [0.5, 4.993, 16.92], [4.248, 10.329, 16.598], [7.68, 2.838, 15.72], [6.14, 7.263, 14.849], [7.642, 8.397, 12.679], [9.214, 10.174, 20.83], [2.03, 1.875, 15.381], [6.036, 1.1, 17.034], [2.161, 3.69, 16.559], [0.391, 10.231, 18.795], [2.199, 7.629, 15.505], [10.481, 8.788, 17.252], [9.255, 1.183, 19.248], [8.955, 0.897, 17.095], [2.61, 6.049, 14.745], [4.072, 1.606, 15.448], [5.682, 2.414, 20.947], [7.416, 10.237, 17.064], [6.909, 7.61, 16.464], [0.736, 8.825, 15.327], [3.801, 5.159, 18.725], [3.931, 7.675, 19.112], [10.295, 10.411, 14.119], [9.535, 3.482, 17.092], [1.519, 1.207, 11.871], [5.654, 9.627, 13.846], [5.918, 9.075, 17.028], [3.824, 3.845, 17.366], [5.774, 2.364, 15.433]]}, "run_times": ["melt and quench of 2 cells with the learned potential PET-MAD, 64 runs (174 atoms): 2,272 to 5,808 s each on 4 vCPUs (AMD EPYC, Intel Xeon).", "r²SCAN relaxation, 127 runs (174 atoms): 98 to 1,355 s each on 16 vCPUs (AMD EPYC, Intel Xeon).", "HSE06 single point, 4 runs (174 atoms): 565 to 763 s each on 16 vCPUs (AMD EPYC)."]}